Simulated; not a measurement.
{"formula": "AgCuZnSnSe4", "space_group": "I-4", "property": "surface energy and band edges", "of": {"face": "(1 1 0)", "terminations": ["half a plane of Se, with CuSn at 0.10 Å beneath it as cut", "half a plane of Se, with Se at 1.85 Å and AgZn at 1.95 Å beneath it as cut"]}, "method": {"name": "r²SCAN+rVV10 on a slab", "program": "dft"}, "notes": ["The cut leaves half of one plane on each side, and a face that ends in a whole plane can have very different values.", "The cut breaks 3.2 Ag–Se (2.61 Å), 3.2 Cu–Se (2.41 Å), 3.2 Sn–Se (2.58 Å) and 1.1 Zn–Se (2.44 Å) bonds per nm², for the two new faces together.", "The slab's two sides differ, so its energy and stress are their means, and any pair of numbers is in the order of the terminations.", "The slab is bare and stoichiometric. A learned potential (PET-OMat) chose its cut.", "The values leave out spin–orbit coupling.", "The remaining notes are on the crystal's structure and ground state.", "r²SCAN+rVV10 puts Cu's and Ag's filled d levels too high, so such a compound's gap is typically 0.6 to 1.1 eV too narrow, and can close."], "caution": "Some of these results are doubtful; see the notes after them.", "structure": {"cell": {"a": 5.804, "c": 11.531}, "sites": [["Ag", "2a", 0, 0, 0], ["Cu", "2c", 0, 0.5, 0.25], ["Zn", "2b", 0, 0, 0.5], ["Sn", "2d", 0, 0.5, 0.75], ["Se", "8g", 0.2257, 0.2497, 0.3727]], "relaxed_in": "r²SCAN+rVV10", "starting_structure": "a calculated one from the Open Quantum Materials Database", "slab": {"atoms": 80, "thickness_A": 20.5, "surface_cell": {"a": 7.08, "b": 13.6, "gamma": 100.4}}}, "values": {"mean_surface_energy_J_per_m2": null, "ionisation_energy_eV": null, "electron_affinity_eV": null}, "ground_state": {"method": "r²SCAN+rVV10", "program": "dft", "energy_above_hull_meV_per_atom": 21, "magnetic_order": "none"}, "notes_on_the_results": {"notes": ["As cut, the slab seems to have an electric field inside, from a polar cut or from charge that passes between its sides, and it wasn't relaxed. Another termination of this face needn't have one. Such a field tilts a slab's levels, and makes its energy depend on its thickness. So its figures are unreliable, and none is given as a value."], "on_the_method": {"known_error": "None applies, since it gives no value."}}, "run_times": {"this_property": ["The learned potential PET-OMat, first guess at the structure, which DFT may not use (8 atoms): 11 s on 4 vCPUs (AMD EPYC).", "The learned potential PET-OMat, screening and relaxations of candidate slabs, 5 runs (at most 128 atoms): from 50 s (1 face) to 2.8 min (14 faces) on 16 vCPUs, summing to 7.7 min.", "r²SCAN+rVV10 single point, 35 runs: from 18 s (24 atoms, 9 k-points, cell with vacuum) to 9.3 min (96 atoms, 28 k-points, cell with vacuum) on 16 vCPUs (AMD EPYC), summing to 83 min.", "r²SCAN+rVV10 single point, 8 runs: from 17 s (8 atoms, 144 k-points) to 1.9 min (8 atoms, 1,024 k-points) on 4 vCPUs, summing to 7.3 min.", "r²SCAN+rVV10 relaxation in a fixed cell, 7 runs (cell with vacuum): from 60 s (32 atoms, 12 k-points, 6 steps) to 4.2 min (64 atoms, 6 k-points, 12 steps) on 16 vCPUs (AMD EPYC), summing to 16 min.", "HSE06 single point with band energies, 2 runs (8 atoms, 75 k-points): 29 s (bands at 1 k-point) and 43 s (bands at 3 k-points) on 16 vCPUs (Intel Xeon).", "HSE06 single point, 3 runs: from 38 s (8 atoms, 75 k-points) to 33 min (32 atoms, 8 k-points, cell with vacuum) on 16 vCPUs (AMD EPYC), summing to 53 min.", "r²SCAN+rVV10 single point with band energies, 2 runs (8 atoms, bands at 1 k-point): 9 s (5×5×5 k-mesh) and 15 s (75 k-points) on 4 vCPUs (AMD EPYC).", "r²SCAN+rVV10 single point with band energies (48 atoms, 50 k-points, bands at 22 k-points, cell with vacuum): 4.4 min on 16 vCPUs (AMD EPYC).", "Together these used 44 vCPU-hours.", "These runs were for 9 cuts of its faces together."]}}